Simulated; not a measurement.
{"formula": "La4Si2O7Se3", "space_group": "I4_1/amd", "property": "orbital make-up of the electronic states", "method": {"name": "r²SCAN, with Löwdin's projections of the states", "program": "our DFT code", "known_error": "In our tests on 61 crystals, our DFT code and VASP agreed within 0.05 eV on a centre and 1 point on a share nine times in ten, but another choice of orbitals often changes a share by 10 to 60% of itself, and typically moves a centre by 0.1 eV, or by 0.3 for an early metal's d and 0.7 for a metal's p."}, "notes": ["Our DFT code projects the states on free atoms' orbitals, made orthogonal by Löwdin's method, and our own script averages over energy, so counts and shares are approximate.", "A shell's centre is the mean energy of the middle 80% of its filled states, over all its element's atoms, and its marks are the means around their 10% and 90% points. Its count includes its share of the bonds, so a formally empty shell has one too.", "What a shell has below the lowest energy that is counted, as in the 2s bands of N, O and F, is left out, so its count can be short.", "Energies are from the valence-band top, and states are counted down to −12 eV. A shell may have gaps between its marks, so its centre is a mean and needn't be a level. Weight in a distant band can pull a mark far out, and the centre too.", "The shares of the highest filled and the lowest empty state are means over any states that are degenerate with them. Those within 0.3 eV can differ, since a flatter band nearby can outweigh that state.", "The rest of the states lies in shells that aren't named, such as most elements' outer s, or in no orbital, as between the atoms. Most metals' empty p shells aren't projected on, so their neighbours' counts and shares take in part of that weight.", "The d shell of La is wide enough to take in part of the neighbours' states, so its weight in the filled states can be too high.", "The f shell of La is empty in the free atom, so its count is mixed in from other states, and its weight in the filled states depends much on the projection.", "r²SCAN puts the empty f levels of La too low, so their share of the lowest empty states can be too high.", "These states are calculated without spin–orbit coupling, which would split Se 4p.", "The remaining notes are on the crystal's structure and ground state.", "The gap in r²SCAN is typically 20 to 30% too narrow, by our tests."], "values": {"filled_shells": {"La 5d": {"electrons_per_atom": 1.4, "centre_eV": -3.43, "lower_mark_eV": -8.8, "upper_mark_eV": -1.0}, "La 4f": {"electrons_per_atom": 0.2, "centre_eV": -2.35, "lower_mark_eV": -5.6, "upper_mark_eV": -0.6}, "Si 3p": {"electrons_per_atom": 0.9, "centre_eV": -5.97, "lower_mark_eV": -7.9, "upper_mark_eV": -4.4}, "O 2p": {"electrons_per_atom": 5.0, "centre_eV": -4.36, "lower_mark_eV": -6.9, "upper_mark_eV": -2.7}, "Se 4p": {"electrons_per_atom": 4.6, "centre_eV": -1.4, "lower_mark_eV": -2.6, "upper_mark_eV": -0.4}}, "shares_within_0.3_eV_of_the_valence_band_top_percent": {"Se 4p": 79, "O 2p": 10, "La 5d": 6, "La 4f": 3, "the rest": 2}, "shares_within_0.3_eV_of_the_conduction_band_bottom_percent": {"La 4f": 57, "La 5d": 35, "O 2p": 1, "Se 4p": 1, "the rest": 6}, "shares_of_the_highest_filled_state_percent": {"Se 4p": 87, "La 5d": 5, "La 4f": 4, "O 2p": 3, "the rest": 1}, "shares_of_the_lowest_empty_state_percent": {"La 5d": 46, "La 4f": 44, "O 2p": 2, "the rest": 8}}, "structure": {"origin_choice": 2, "cell": {"a": 12.307, "c": 14.75}, "sites": [["La", "16g", 0.1719, 0.4219, 0.875], ["La", "16h", 0, 0.0094, 0.3343], ["Si", "16h", 0, 0.1266, 0.0944], ["O", "8e", 0, 0.25, 0.1376], ["O", "16h", 0, 0.0274, 0.1698], ["O", "32i", 0.1155, 0.1098, 0.0421], ["Se", "4a", 0, 0.75, 0.125], ["Se", "4b", 0, 0.25, 0.375], ["Se", "16f", 0.3529, 0, 0]], "relaxed_in": "r²SCAN", "starting_structure": "a calculated one from the Materials Project"}, "ground_state": {"method": "r²SCAN", "program": "our DFT code", "energy_above_hull_meV_per_atom": 0, "magnetic_order": "none"}, "run_times": {"this_property": ["Our DFT code, r²SCAN single point with density of states (64 atoms, 3×3×3 k-mesh, 7×7×7 k-mesh for the density of states): 4.4 min on 16 vCPUs (AMD EPYC)."]}}